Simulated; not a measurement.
{"formula": "BaUPO2", "space_group": "Cmcm", "property": "Bader charges", "method": {"name": "r²SCAN, with Bader's analysis of the density", "program": "our DFT code", "known_error": "In our tests on over 100 crystals, our DFT code's and VASP's mean charges of an element differed by 0.01 e in the median, and by about 0.3 e at most, in perchlorates, where our DFT code's match a calculation with all the electrons."}, "notes": ["A Bader charge is not an oxidation state: in a salt it's usually smaller, and in an alloy it also counts how the atoms share the space.", "Our own script averages the atoms' charges, and gives any maximum of the density on a bond between two like atoms of a non-metal or metalloid to those atoms.", "The values leave out spin–orbit coupling.", "The remaining notes are on the crystal's structure and ground state.", "A partly filled 5f shell has several states in r²SCAN, and a calculation can end in one that is up to 0.1 eV per atom above the lowest, with another gap and another ranking of the magnetic orders.", "The ground state's moments on uranium are the spins alone, without the orbital moments that spin–orbit coupling brings. The real moments on uranium, and their order, may be quite different, or they may vanish.", "r²SCAN puts the filled 5f levels of uranium too high and the empty ones too low, so the real gap may be much wider than r²SCAN's, as it was by 1.5 to 2 eV in our tests of three dioxides.", "The ground state's two gaps alone don't show whether spin–orbit coupling has inverted the bands.", "With spin–orbit coupling a gap in r²SCAN is usually too narrow, unless the bands are inverted, so it needn't be nearer the real one than the gap without.", "r²SCAN can choose the wrong magnetic order, or give one to a crystal that really has none."], "caution": "The crystal's structure or ground state is in some doubt; see the notes after the results.", "structure": {"cell": {"a": 4.095, "b": 12.618, "c": 8.055}, "sites": [["Ba", "4c", 0, 0.2695, 0.25], ["U", "4a", 0, 0, 0], ["P", "4c", 0, 0.5387, 0.25], ["O", "8f", 0, 0.1487, 0.5517]], "relaxed_in": "r²SCAN", "starting_structure": "a guess, made by putting other elements into another crystal's structure, and relaxing or resizing it with learned potentials"}, "values": {"mean_charges_e": {"Ba": 1.56, "U": 2.33, "P": -1.53, "O": -1.18}, "mean_basin_volumes_Å3": {"Ba": 24.6, "U": 18.4, "P": 30.6, "O": 15.2}}, "ground_state": {"method": "r²SCAN", "program": "our DFT code", "energy_above_hull_meV_per_atom": 0, "magnetic_order": "antiferromagnetic"}, "notes_on_the_results": {"notes": ["The remaining notes are on the crystal's structure and ground state.", "Against the structure on which the magnetic orders were first compared, the lowest one's relaxation strains the crystal by up to 1.5% and shifts atoms by up to 0.05 Å."]}, "run_times": {"this_property": ["Our DFT code, r²SCAN single point with Bader charges (20 atoms, 240 k-points, spin-polarised): 11 min on 16 vCPUs (Intel Xeon)."]}}